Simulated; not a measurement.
{"formula": "SrHfN2", "space_group": "P4/nmm", "property": "dielectric response", "method": {"name": "r²SCAN perturbation theory, at 0 K", "program": "dft"}, "notes": ["The indices and the reflectance, at normal incidence, hold well below the gap and above the vibrations, and the polarisability is by Clausius and Mossotti's relation. A single permittivity is a mean over directions, and the single index and the reflectance follow from the mean electronic permittivity. The principal indices are listed lowest first, and the birefringence is their spread.", "Tensors have x along a and y in the plane of a and b, and a Born tensor is that of the atom at its site's listed position, with a row for each direction of the field. An element's sites are numbered in the structure's order.", "The listed frequencies are harmonic, at Γ and transverse, with each degenerate set given once. Stability away from Γ wasn't calculated.", "The values leave out spin–orbit coupling.", "The remaining notes are on the crystal's structure and ground state.", "The gap in r²SCAN is typically 20 to 30% too narrow, by our tests."], "caution": "Some of these results are doubtful; see the notes after them.", "values": {"static_permittivity": 23.2, "electronic_permittivity": 5.98, "ionic_permittivity": 17.2, "refractive_index": 2.45, "principal_refractive_indices": [2.433, 2.433, 2.47], "birefringence": 0.037, "reflectance_below_the_gap": 0.176, "electronic_polarisability_Å3_per_formula_unit": 9.93, "static_permittivity_tensor": [[27.7, 0, 0], [0, 27.7, 0], [0, 0, 14.2]], "electronic_permittivity_tensor": [[5.92, 0, 0], [0, 5.92, 0], [0, 0, 6.1]], "born_charges_e": [{"site": "Sr", "mean": 2.52, "tensor": [[2.33, 0, 0], [0, 2.33, 0], [0, 0, 2.91]]}, {"site": "Hf", "mean": 3.94, "tensor": [[4.3, 0, 0], [0, 4.3, 0], [0, 0, 3.23]]}, {"site": "N1", "mean": -3.5, "tensor": [[-4.42, 0, 0], [0, -4.42, 0], [0, 0, -1.68]]}, {"site": "N2", "mean": -2.96, "tensor": [[-2.21, 0, 0], [0, -2.21, 0], [0, 0, -4.46]]}], "infrared_active_frequencies_cm-1": [78, 143, 208, 447, 493, 653], "permittivity_that_each_adds": [8.47, 1.54, 2.07, 3.98, 0.48, 0.68], "other_optical_frequencies_cm-1": [102, 154, 167, 186, 247, 341, 660, 744], "highest_polar_longitudinal_frequency_cm-1": 775}, "structure": {"origin_choice": 2, "cell": {"a": 4.027, "c": 8.218}, "sites": [["Sr", "2c", 0.25, 0.25, 0.3574], ["Hf", "2c", 0.25, 0.25, 0.9072], ["N", "2a", 0.75, 0.25, 0], ["N", "2c", 0.25, 0.25, 0.6651]], "relaxed_in": "r²SCAN", "starting_structure": "a calculated one from the Open Quantum Materials Database"}, "ground_state": {"method": "r²SCAN", "program": "dft", "energy_above_hull_meV_per_atom": 0, "magnetic_order": "none"}, "notes_on_the_results": {"notes": ["The k-mesh may be coarse for the vibrations. It wasn't refined further, since a small error in their forces would change the static permittivity by under 4%.", "Of the 17.2 that the ions add to the mean permittivity, 8.47 comes from the vibration at 78 cm⁻¹ (kinetic energy 70% Sr and 25% Hf), 3.98 from that at 447 cm⁻¹ (91% N) and 2.07 from that at 208 cm⁻¹ (95% N). The polar vibrations' mean frequency, weighted by what each adds and taken over inverse squares, is 106 cm⁻¹.", "The lowest optical vibration's kinetic energy is 70% Sr and 25% Hf, and the highest one's 95% N.", "The structure's symmetry forbids piezoelectricity."], "on_the_method": {"known_error": "In our tests against measurements, in r²SCAN, electronic permittivities over 5, in transition metals' compounds, were typically 16% too high (12 crystals), and static ones from 20 to 40 were 16% off (20, mostly measured at room temperature)."}}, "run_times": {"this_property": ["r²SCAN DFPT Γ-point phonons, permittivity and Born charges with their ground state (8 atoms, 128 k-points, further k-points of its own for the field's response): 2.0 min on 16 vCPUs (Intel Xeon)."]}}